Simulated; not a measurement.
{"formula": "SbF5", "space_group": "C2/c", "property": "Mössbauer parameters", "of": {"nucleus": "121Sb"}, "method": {"name": "r²SCAN+rVV10", "program": "dft", "known_error": "In our tests its isomer shifts missed 16 measured ones by 0.5 mm/s on average, and its quadrupole couplings missed 83 measured ones of various elements, three of them Sb's, by 10% in the median."}, "notes": ["The parameters are for atoms at rest. Velocities are for the γ ray of 37.13 keV. The coupling is eQVzz, for the ground level's tabulated quadrupole moment Q of −543 mb (Stone, IAEA, INDC(NDS)-0833, 2021).", "The isomer shift is against InSb, from the density at the nucleus by a straight line that is fitted to the measured shifts of 16 sites. In our tests that line put InSb itself at +0.47 mm/s, and not at zero. How well it ranks similar crystals hasn't been tested.", "Spin–orbit coupling is left out, which can move the gradients at and beside Sb. In our tests it moved some heavy elements' by next to nothing, and Bi's in Bi₂Se₃ by over half.", "The remaining notes are on the crystal's structure and ground state.", "The gap of a halide in r²SCAN+rVV10 is typically 25 to 35% too narrow, by our tests."], "caution": "The crystal's structure or ground state is in some doubt; see the notes after the results.", "structure": {"cell": {"a": 9.496, "b": 4.891, "c": 7.557, "beta": 113.87}, "sites": [["Sb", "4a", 0, 0, 0], ["F", "4e", 0, 0.1543, 0.25], ["F", "8f", 0.0925, 0.314, 0.959], ["F", "8f", 0.1924, 0.1523, 0.6382]], "relaxed_in": "r²SCAN+rVV10", "starting_structure": "a calculated one from the Alexandria database"}, "values": {"sites": {"Sb": {"isomer_shift_mm_per_s": 9.06, "quadrupole_coupling_mm_per_s": -14.61, "Vzz_1e21_V_per_m2": 33.3, "asymmetry": 0.01, "Vzz_axis": "towards a neighbouring F"}}}, "ground_state": {"method": "r²SCAN+rVV10", "program": "dft", "energy_above_hull_meV_per_atom": 0, "magnetic_order": "none"}, "notes_on_the_results": {"notes": ["By Löwdin's projections, Sb's valence shell holds 0.90 s and 1.44 p electrons, of which the p orbital along the axis of Vzz holds 0.48 electrons, and the two across it 0.48 each on average. These counts move charge from anions to cations, so they compare only between sites with like neighbours, and to about 0.03 electron. In our tests an imbalance of under 0.2 electron followed the gradient poorly. In a few test crystals an s electron was worth about −19 mm/s of shift, and a p electron +1.", "The remaining notes are on the crystal's structure and ground state.", "The crystal's relaxation moved far from the starting structure."]}, "run_times": {"this_property": ["r²SCAN+rVV10 single point with electric field gradients (12 atoms, 240 k-points): 6 s on 16 vCPUs (AMD EPYC).", "r²SCAN+rVV10 single point (12 atoms, 240 k-points): 8 s on 16 vCPUs (AMD EPYC).", "Together these used 3.7 vCPU-minutes."]}}